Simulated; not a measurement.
{"material": "amorphous SiO₂/largely crystalline HfO₂ with an oxide layer of 75% C and 25% La", "family": "dipole layers between amorphous silica and largely crystalline hafnia", "design": {"dopant": "La", "codopant": "C", "share": 75}, "added_cations_1e14_per_cm2": {"C": 5.44, "La": 1.81}, "method": "Learned potentials made this structure. NEP89 quenched the two films, and PET-MAD relaxed them, and then, with every mass set to 25 u, melted the middle of the stack at 5000 K, held it at 3200 K for 4.5 ps, cooled it to 1400 K in 9 ps and then to 100 K, and relaxed it. r²SCAN at 500 eV (PAW, Γ point, dipole correction) then relaxed it for up to 12 steps, towards 0.12 eV/Å. Atoms tagged 0 stayed where the potentials put them, and those tagged 2 moved as one body. The undoped stacks' and crystalline oxides' values were calculated beforehand in the DFT code, with the same PAW files. A threshold shift is the vacuum step of a blank, which is the same stack with a layer of HfO₂, less this stack's. In trials with C alone, no chain of bonds joined the silica to the hafnia in 12 of 16 cells. The shift of such a cell is that of two separate faces with the oxide between them, and not of a bonded gate stack. About half of the carbon was free CO₂.", "check_against_measurements": "This method missed its check: for six elements, differences between mean shifts were 0.32 V off, where 0.25 was allowed and predicting no change gives 0.44. That supports a large change's direction, and not its size. The other quantities are unchecked.", "limits": "There is no silicon channel, gate metal or fixed charge, and the layer was put at the interface by hand. The potentials have no explicit long-range electrostatics. PET-MAD's energies favour large dipoles more than r²SCAN's do, so it probably exaggerates differences between layers. The slab's free faces can set its gap. The melt's height is fixed by an assumed volume for each oxide, which the added thickness mostly repeats.", "note": "This is one small glass. Its step scatters from glass to glass by 0.6 to 1.2 V, depending on the layer, so only the mean of many is a prediction. A state's shares are as the DFT code divides it among the atoms, and another division would give other shares.", "zero_of_the_shifts": "The blank only adds HfO₂ to HfO₂, which should shift nothing, yet its vacuum step lies 0.26 ± 0.05 V from that of the stack with no layer, for an unknown cause. So the zero of these shifts is unsure by about that much, and those from the blank were mostly more negative than the measured ones.", "r2SCAN": {"vacuum_step_hafnia_less_silica_eV": -0.763, "slab_gap_eV": 3.888, "highest_filled_state_shares": {"O": 0.96, "Si": 0.0, "Hf": 0.04, "C": 0.0, "La": 0.0}, "lowest_empty_state_shares": {"O": 0.4, "Si": 0.0, "Hf": 0.59, "C": 0.01, "La": 0.0}, "threshold_shift_V": -0.786, "largest_force_left_eV_per_angstrom": 0.12, "dopants": {"C": {"effective_coordination_number": 2.64, "oxygen_bond_angstrom": 1.241, "share_of_its_oxygens_on_Si": 0.06, "share_of_its_oxygens_on_Hf": 0.62}, "La": {"effective_coordination_number": 5.13, "oxygen_bond_angstrom": 2.41, "share_of_its_oxygens_on_Si": 0.55, "share_of_its_oxygens_on_Hf": 0.45}}, "Si_O_Si_bridges": 43, "oxygens_on_one_Si": 10, "O_O_bonds": 0}, "structure_from_the_learned_potentials": {"cell_angstrom": [10.5, 10.5, 30.0], "elements": "O O Si O O O O O O O Si O O O Si Si O O Si Si O O Si Si O O Si O Si Si O Si Si Si Si Si O Si Si O Si O Si O O O O O Si O O O O O O Si O O O O O O O Si O O Si O O O O O Hf O O Hf O O O O O Hf Hf Hf O Hf O O O O Hf O O O Hf O O Hf Hf O O O O O O O Hf O O O Hf Hf Hf O O O O O O O O Hf O O O Hf Hf Hf O Hf O Hf O O Hf O O O O Hf Hf Hf O O O O O O C O La O O O O La O O O C C C O O O C C", "tags": "01011101001011010000100101111100011100000000010100001111011111011111100021121221221111222221221111221121121221112112212122112112122221121122122111111111111111111111111", "positions_angstrom": [[8.918, 8.432, 8.319], [2.587, 0.527, 11.485], [9.775, 1.052, 7.085], [8.014, 10.251, 10.085], [2.241, 7.282, 14.244], [5.502, 0.496, 10.954], [4.837, 8.443, 7.917], [10.367, 5.904, 13.455], [6.283, 1.078, 8.533], [0.777, 1.049, 6.498], [6.52, 5.955, 13.842], [5.702, 6.305, 5.488], [0.373, 9.907, 10.192], [4.971, 6.69, 9.946], [7.134, 6.383, 6.361], [0.867, 2.461, 12.861], [3.78, 4.45, 5.233], [2.109, 9.531, 5.373], [1.842, 8.138, 6.214], [5.511, 2.351, 7.887], [4.846, 0.287, 18.644], [2.535, 3.349, 7.187], [4.111, 5.93, 5.884], [7.97, 3.852, 10.352], [6.579, 3.515, 7.664], [1.496, 1.632, 14.093], [1.263, 0.834, 10.527], [1.995, 5.878, 12.008], [1.5, 5.993, 13.567], [9.43, 9.928, 9.325], [4.159, 5.885, 7.508], [8.142, 3.76, 7.386], [2.794, 3.078, 8.756], [9.584, 5.03, 17.787], [2.684, 4.57, 11.338], [9.313, 4.704, 13.085], [8.94, 2.442, 6.786], [2.239, 0.499, 6.071], [9.228, 8.556, 6.728], [8.087, 7.658, 5.959], [5.133, 6.892, 8.351], [8.111, 5.044, 6.361], [3.501, 2.99, 5.922], [4.367, 2.756, 8.956], [4.866, 2.257, 6.413], [0.285, 1.587, 11.606], [2.849, 6.98, 5.565], [6.33, 8.506, 16.715], [3.508, 9.333, 8.246], [3.264, 0.193, 7.352], [6.653, 6.576, 7.903], [2.259, 8.384, 7.783], [6.613, 4.711, 10.406], [10.142, 3.356, 13.522], [6.902, 7.298, 14.897], [4.054, 10.227, 11.229], [0.204, 7.961, 6.271], [2.427, 4.331, 9.743], [7.524, 2.289, 10.563], [5.16, 5.396, 14.468], [7.694, 0.877, 18.029], [8.529, 4.23, 18.718], [8.663, 4.085, 8.897], [6.82, 0.897, 10.075], [3.603, 9.573, 9.808], [8.961, 4.431, 11.512], [5.505, 5.651, 11.073], [1.877, 1.808, 9.345], [7.894, 5.07, 13.846], [9.102, 10.183, 6.476], [2.8, 1.732, 5.14], [9.939, 0.973, 8.705], [10.344, 8.0, 24.433], [4.944, 0.341, 21.182], [8.5, 5.304, 21.223], [6.843, 2.752, 24.436], [1.483, 5.255, 21.277], [1.596, 4.045, 24.807], [3.343, 1.276, 23.046], [4.132, 9.384, 12.562], [10.342, 9.251, 22.85], [3.343, 2.75, 24.434], [3.283, 0.889, 19.956], [8.147, 7.928, 17.991], [3.061, 7.435, 17.086], [1.5, 7.522, 18.434], [8.594, 1.606, 24.86], [3.343, 6.527, 23.048], [6.844, 6.526, 23.047], [8.592, 9.295, 24.808], [8.594, 5.414, 23.335], [9.887, 8.178, 19.015], [10.344, 6.529, 23.044], [1.592, 1.604, 24.858], [4.179, 9.271, 17.389], [3.208, 2.801, 20.166], [4.798, 8.015, 15.253], [10.25, 6.266, 20.751], [3.344, 8.001, 24.435], [5.093, 1.604, 24.859], [1.826, 10.382, 21.13], [1.096, 7.863, 20.692], [10.343, 1.278, 23.047], [5.025, 8.012, 21.055], [7.754, 0.314, 13.787], [5.094, 6.854, 24.86], [3.601, 6.131, 15.53], [6.842, 9.25, 22.851], [10.342, 4.002, 22.853], [2.146, 4.898, 14.646], [6.668, 0.556, 20.16], [7.009, 4.455, 20.053], [6.845, 7.999, 24.434], [5.244, 5.845, 17.065], [0.06, 1.268, 17.116], [5.089, 4.045, 24.808], [8.59, 4.046, 24.81], [0.3, 5.753, 18.797], [6.844, 1.277, 23.048], [7.146, 9.104, 19.483], [8.596, 6.854, 24.86], [5.093, 0.164, 23.335], [0.726, 8.446, 16.769], [1.871, 1.284, 18.375], [3.343, 4.001, 22.85], [3.396, 4.706, 20.614], [6.946, 7.652, 20.962], [1.592, 0.165, 23.332], [5.253, 5.207, 21.212], [5.093, 5.415, 23.335], [5.093, 9.295, 24.808], [8.592, 0.166, 23.335], [6.843, 4.0, 22.852], [3.025, 6.556, 19.696], [3.144, 8.303, 20.931], [1.591, 9.295, 24.806], [9.074, 9.058, 16.513], [8.513, 0.156, 21.159], [3.344, 9.249, 22.85], [10.344, 2.75, 24.436], [10.16, 9.505, 20.675], [1.592, 5.415, 23.335], [1.592, 6.854, 24.86], [8.627, 8.883, 12.845], [4.281, 4.72, 11.575], [6.734, 2.504, 20.072], [3.355, 10.323, 16.085], [7.308, 2.472, 16.399], [0.617, 0.932, 18.189], [8.954, 7.864, 21.29], [1.583, 2.885, 16.149], [10.422, 4.156, 16.754], [3.475, 4.567, 17.067], [2.855, 9.141, 19.042], [7.142, 6.54, 19.327], [2.392, 9.759, 14.05], [4.945, 4.458, 18.794], [2.056, 3.348, 12.186], [8.835, 6.304, 17.133], [4.6, 4.957, 17.673], [8.203, 9.848, 13.324], [10.286, 9.031, 16.066], [6.202, 6.433, 12.328], [10.492, 0.295, 19.1], [0.089, 9.544, 14.968], [6.015, 7.928, 15.595], [7.524, 1.694, 17.211]]}, "structure_after_r2SCAN": {"cell_angstrom": [10.5, 10.5, 30.0], "elements": "O O Si O O O O O O O Si O O O Si Si O O Si Si O O Si Si O O Si O Si Si O Si Si Si Si Si O Si Si O Si O Si O O O O O Si O O O O O O Si O O O O O O O Si O O Si O O O O O Hf O O Hf O O O O O Hf Hf Hf O Hf O O O O Hf O O O Hf O O Hf Hf O O O O O O O Hf O O O Hf Hf Hf O O O O O O O O Hf O O O Hf Hf Hf O Hf O Hf O O Hf O O O O Hf Hf Hf O O O O O O C O La O O O O La O O O C C C O O O C C", "tags": "01011101001011010000100101111100011100000000010100001111011111011111100021121221221111222221221111221121121221112112212122112112122221121122122111111111111111111111111", "positions_angstrom": [[8.918, 8.432, 8.319], [2.563, 0.52, 11.443], [9.775, 1.052, 7.085], [8.008, 10.244, 10.066], [2.192, 7.275, 14.029], [5.488, 0.508, 10.94], [4.837, 8.443, 7.917], [10.272, 5.913, 13.391], [6.283, 1.078, 8.533], [0.777, 1.049, 6.498], [6.485, 5.886, 13.762], [5.702, 6.305, 5.488], [0.382, 9.874, 10.142], [4.946, 6.689, 9.933], [7.134, 6.383, 6.361], [0.811, 2.448, 12.749], [3.78, 4.45, 5.233], [2.109, 9.531, 5.373], [1.842, 8.138, 6.214], [5.511, 2.351, 7.887], [4.765, 0.25, 18.369], [2.535, 3.349, 7.187], [4.111, 5.93, 5.884], [7.923, 3.844, 10.324], [6.579, 3.515, 7.664], [1.445, 1.608, 13.967], [1.248, 0.817, 10.466], [1.844, 5.856, 11.858], [1.399, 5.993, 13.425], [9.425, 9.913, 9.313], [4.159, 5.885, 7.508], [8.142, 3.76, 7.386], [2.794, 3.078, 8.756], [9.485, 5.052, 17.451], [2.616, 4.572, 11.266], [9.253, 4.688, 13.036], [8.94, 2.442, 6.786], [2.239, 0.499, 6.071], [9.228, 8.556, 6.728], [8.087, 7.658, 5.959], [5.133, 6.892, 8.351], [8.111, 5.044, 6.361], [3.501, 2.99, 5.922], [4.367, 2.756, 8.956], [4.866, 2.257, 6.413], [0.233, 1.57, 11.503], [2.849, 6.98, 5.565], [6.271, 8.567, 16.466], [3.508, 9.333, 8.246], [3.264, 0.193, 7.352], [6.653, 6.576, 7.903], [2.259, 8.384, 7.783], [6.522, 4.634, 10.339], [10.104, 3.342, 13.42], [6.843, 7.282, 14.718], [4.045, 10.236, 11.206], [0.204, 7.961, 6.271], [2.396, 4.354, 9.672], [7.524, 2.274, 10.561], [5.119, 5.33, 14.359], [7.634, 0.748, 17.649], [8.449, 4.198, 18.348], [8.663, 4.085, 8.897], [6.816, 0.891, 10.074], [3.596, 9.57, 9.798], [8.888, 4.461, 11.469], [5.46, 5.612, 11.026], [1.885, 1.801, 9.311], [7.839, 4.988, 13.817], [9.102, 10.183, 6.476], [2.8, 1.732, 5.14], [9.939, 0.973, 8.705], [10.254, 7.892, 24.104], [4.872, 0.317, 20.876], [8.408, 5.227, 20.892], [6.753, 2.644, 24.106], [1.424, 5.167, 20.952], [1.506, 3.937, 24.478], [3.254, 1.168, 22.717], [4.111, 9.359, 12.511], [10.252, 9.143, 22.52], [3.254, 2.642, 24.104], [3.196, 0.819, 19.675], [8.097, 7.979, 17.66], [2.922, 7.449, 16.801], [1.307, 7.602, 18.07], [8.504, 1.498, 24.531], [3.254, 6.419, 22.719], [6.755, 6.418, 22.718], [8.502, 9.187, 24.478], [8.504, 5.306, 23.006], [9.86, 8.493, 18.521], [10.255, 6.421, 22.715], [1.503, 1.496, 24.529], [4.121, 9.238, 17.132], [3.144, 2.743, 19.818], [4.738, 8.012, 15.04], [10.191, 6.146, 20.488], [3.254, 7.892, 24.106], [5.003, 1.496, 24.53], [1.715, 10.302, 20.82], [0.959, 7.791, 20.261], [10.253, 1.17, 22.718], [4.946, 7.997, 20.652], [7.55, -0.411, 13.294], [5.004, 6.746, 24.53], [3.528, 6.142, 15.316], [6.753, 9.142, 22.522], [10.253, 3.893, 22.524], [2.08, 4.894, 14.467], [6.581, 0.502, 19.837], [6.941, 4.392, 19.678], [6.755, 7.891, 24.105], [5.126, 5.947, 16.891], [-0.041, 1.235, 16.851], [5.0, 3.937, 24.479], [8.5, 3.938, 24.48], [0.12, 5.848, 18.493], [6.754, 1.169, 22.719], [7.055, 9.059, 19.151], [8.506, 6.746, 24.531], [5.004, 0.056, 23.006], [0.62, 8.419, 16.272], [1.774, 1.252, 18.096], [3.253, 3.892, 22.521], [3.333, 4.635, 20.288], [6.874, 7.579, 20.616], [1.502, 0.057, 23.003], [5.181, 5.152, 20.886], [5.003, 5.307, 23.006], [5.003, 9.186, 24.479], [8.502, 0.058, 23.006], [6.753, 3.891, 22.523], [2.953, 6.479, 19.384], [3.051, 8.169, 20.591], [1.502, 9.187, 24.477], [8.937, 8.98, 16.035], [8.406, 0.062, 20.853], [3.254, 9.141, 22.521], [10.254, 2.642, 24.106], [10.096, 9.51, 20.334], [1.503, 5.307, 23.006], [1.502, 6.746, 24.531], [8.703, 8.338, 12.294], [4.202, 4.741, 11.549], [6.705, 2.437, 19.678], [3.282, 10.342, 15.899], [7.752, 2.261, 15.894], [0.488, 0.987, 17.967], [8.915, 7.786, 20.818], [1.565, 2.848, 15.974], [10.423, 4.199, 16.493], [3.431, 4.564, 16.838], [2.748, 9.114, 18.743], [7.087, 6.502, 18.98], [2.297, 9.732, 13.909], [4.959, 4.382, 18.483], [2.011, 3.324, 12.083], [8.747, 6.329, 16.798], [4.55, 4.971, 17.427], [8.141, 9.217, 12.805], [10.137, 8.958, 15.579], [6.204, 6.381, 12.249], [10.327, 0.561, 18.963], [-0.092, 9.445, 14.454], [5.958, 7.946, 15.375], [7.725, 1.524, 16.774]]}, "run_times": ["melt and quench of 2 cells with the learned potential PET-MAD, 64 runs (167 atoms): 2,798 to 6,594 s each on 4 vCPUs (AMD EPYC, Intel Xeon).", "r²SCAN relaxation, 121 runs (167 atoms): 194 to 1,022 s each on 16 vCPUs (AMD EPYC, Intel Xeon).", "HSE06 single point, 4 runs (167 atoms): 457 to 934 s each on 16 vCPUs (AMD EPYC, Intel Xeon)."]}